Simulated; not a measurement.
{"formula": "InSe", "space_group": "P6_3/mmc", "property": "shifts of the vibrations at Γ with pressure", "method": {"name": "harmonic modes at Γ, from force constants by displacements in r²SCAN+rVV10, in cells with 2% less and more volume, with the shape and atoms relaxed", "program": "The DFT code, with our own scripts for the modes and their slopes", "known_error": "In our tests on 14 insulators without moments, half of 62 measured slopes, all under 10 cm⁻¹ per GPa, were met within 0.4, and nine in ten within 1.1."}, "notes": ["A Grüneisen parameter is −d ln ν/d ln V, and a slope is that times the frequency over the bulk modulus, both at zero pressure and 0 K.", "Under 50 cm⁻¹ neither a Grüneisen parameter nor a slope counts as a value, since a small error in the forces can change them much.", "In our tests, two codes' Grüneisen parameters differed by up to 0.15 for lines above 170 cm⁻¹, and mostly by up to 0.4 for those from 90 to 150, and none under 90 was compared. For a line near 90 cm⁻¹ that pressure softens fast, they were −5.9 and −4.4.", "Polar modes are taken at their transverse frequencies."], "caution": "Some of these results are doubtful; see the notes after them.", "structure": {"cell": {"a": 4.017, "c": 16.931}, "sites": [["In", "4f", "1/3", "2/3", 0.1677], ["Se", "4f", "1/3", "2/3", 0.5928]], "relaxed_in": "r²SCAN+rVV10", "starting_structure": "a calculated one from the Materials Project"}, "values": {"highest_mode_slope_cm-1_per_GPa": 4.8, "highest_mode_gruneisen_parameter": 0.54, "least_gruneisen_parameter_of_modes_from_50_cm-1": 0.37, "modes": [{"frequency_cm-1": 17, "symmetry": "E2g", "allowed_in": "Raman", "gruneisen_parameter": null, "slope_cm-1_per_GPa": null, "kinetic_energy_and_motion": "In 60%, Se 40%"}, {"frequency_cm-1": 34, "symmetry": "B1g", "allowed_in": "neither Raman nor infrared", "gruneisen_parameter": null, "slope_cm-1_per_GPa": null, "kinetic_energy_and_motion": "In 62%, Se 38%"}, {"frequency_cm-1": 37, "symmetry": "E2u", "allowed_in": "neither Raman nor infrared", "gruneisen_parameter": null, "slope_cm-1_per_GPa": null, "kinetic_energy_and_motion": "In 62%, Se 38%"}, {"frequency_cm-1": 41, "symmetry": "E1g", "allowed_in": "Raman", "gruneisen_parameter": null, "slope_cm-1_per_GPa": null, "kinetic_energy_and_motion": "In 63%, Se 37%"}, {"frequency_cm-1": 107, "symmetry": "B2u", "allowed_in": "neither Raman nor infrared", "gruneisen_parameter": 0.7, "slope_cm-1_per_GPa": 2.8, "kinetic_energy_and_motion": "Se 70%, In 30%"}, {"frequency_cm-1": 114, "symmetry": "A1g", "allowed_in": "Raman", "gruneisen_parameter": 1.5, "slope_cm-1_per_GPa": 6.7, "kinetic_energy_and_motion": "Se 68%, In 32%"}, {"frequency_cm-1": 173, "symmetry": "E2u", "allowed_in": "neither Raman nor infrared", "gruneisen_parameter": 0.56, "slope_cm-1_per_GPa": 3.7, "kinetic_energy_and_motion": "Se 62%, In 38%; stretches In–Se"}, {"frequency_cm-1": 173, "symmetry": "E1g", "allowed_in": "Raman", "gruneisen_parameter": 0.6, "slope_cm-1_per_GPa": 4.0, "kinetic_energy_and_motion": "Se 63%, In 37%; stretches In–Se"}, {"frequency_cm-1": 176, "symmetry": "E1u", "allowed_in": "infrared", "gruneisen_parameter": 0.56, "slope_cm-1_per_GPa": 3.8, "kinetic_energy_and_motion": "Se 59%, In 41%; stretches In–Se"}, {"frequency_cm-1": 177, "symmetry": "E2g", "allowed_in": "Raman", "gruneisen_parameter": 0.59, "slope_cm-1_per_GPa": 4.0, "kinetic_energy_and_motion": "Se 60%, In 40%; stretches In–Se"}, {"frequency_cm-1": 191, "symmetry": "A2u", "allowed_in": "infrared", "gruneisen_parameter": 0.37, "slope_cm-1_per_GPa": 2.8, "kinetic_energy_and_motion": "Se 59%, In 41%; stretches In–Se"}, {"frequency_cm-1": 201, "symmetry": "B1g", "allowed_in": "neither Raman nor infrared", "gruneisen_parameter": 0.56, "slope_cm-1_per_GPa": 4.4, "kinetic_energy_and_motion": "Se 62%, In 38%; stretches In–Se"}, {"frequency_cm-1": 228, "symmetry": "A1g", "allowed_in": "Raman", "gruneisen_parameter": 0.55, "slope_cm-1_per_GPa": 4.8, "kinetic_energy_and_motion": "In 68%, Se 32%"}, {"frequency_cm-1": 228, "symmetry": "B2u", "allowed_in": "neither Raman nor infrared", "gruneisen_parameter": 0.54, "slope_cm-1_per_GPa": 4.8, "kinetic_energy_and_motion": "In 70%, Se 30%"}], "bulk_modulus_GPa": 26, "percent_change_of_axes_for_1_percent_of_volume": {"a": 0.2, "c": 0.6}}, "measured": ["Measured on InSe (γ, R3m): bulk modulus 24 GPa (single crystal, single-crystal XRD).", "Measured on InSe (phase not stated): bulk modulus 24 GPa."], "ground_state": {"method": "r²SCAN+rVV10", "program": "dft", "energy_above_hull_meV_per_atom": 0, "magnetic_order": "none"}, "notes_on_the_results": {"notes": ["The lowest frequency is too near zero to tell whether the crystal would distort, since for such a vibration a real one under 20 cm⁻¹ can't be told from an imaginary one.", "A separate calculation of its harmonic spectrum, by frozen waves, found no imaginary mode at its own wavevectors.", "The remaining notes are on the crystal's structure and ground state.", "At its size, the gap in r²SCAN+rVV10 is typically 20 to 40% too narrow, by our tests, and can be under half the real one."]}, "run_times": {"this_property": ["r²SCAN+rVV10 relaxation in a fixed cell, 7 runs (8 atoms, 243 k-points): from 6 s (1 step) to 13 s (5 steps) on 16 vCPUs (AMD EPYC), summing to 61 s.", "r²SCAN+rVV10 finite-difference Γ-point phonons with their ground state, 4 runs (8 atoms): from 23 s (128 k-points) to 63 s (432 k-points) on 16 vCPUs (AMD EPYC), summing to 3.4 min.", "Together these used 70 vCPU-minutes."]}}